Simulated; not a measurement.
{"series": "Capture at the (-1/-2) level of O on a group-IV site, in several hosts", "what_changes": "the host", "about": "These values are gathered from the members' own records, and the series may have further members that aren't given here. A pair of members is compared in the methods that have both. The methods disagree on it if two put it in opposite orders, each by more than any stated margin, and it's otherwise too close to tell if one is within that margin. Signs are counted likewise. A percentage is null where the mean size is within the margin. Agreement between methods doesn't show that they're right.", "quantities": [{"quantity": "the level above the valence band, in eV", "methods_and_checks": ["DFT, in supercells of 120 to 224 sites, with the screened hybrid HSE06, r²SCAN with 1/ε∞ of exact exchange (DD-r²SCAN), the middle-range hybrid HISS and plain r²SCAN. Each has its own band edges and its own curves, along the line between the two charges' minima. A small v is a vacancy. HSE06's levels passed their lab check, missing 55 measured ones, mostly in Si, Ge and GaN, by 0.13 eV on average (10% of the gap), while HISS's and r²SCAN's failed it. HSE06's differences within a host missed by 0.14 eV, nearly their own mean size, its only three in oxides were about 0.4 eV too shallow, and no gate oxide or silicon nitride was checked."], "members": [{"member": "O_Ge in germanium", "note": "Its own record has further notes. In O_Ge(-1), O has left its site. In O_Ge(-2), O has left its site.", "HSE06": 0.59, "DD-r²SCAN": 0.56, "HISS": 0.78, "r²SCAN": 0.42}, {"member": "O_C in diamond", "note": "Its own record has further notes. It's outside the gap in r²SCAN.", "HSE06": 5.18, "DD-r²SCAN": 5.37, "HISS": 5.71, "r²SCAN": 4.62}], "agreement": {"margin": 0.03, "all methods": {"on_each_member's_sign": {"agree": 2, "disagree": 0}, "on_each_pair's_order": {"agree": 1, "disagree": 0}}, "DD-r²SCAN against HSE06": {"on_each_member's_sign": {"agree": 2, "disagree": 0}, "on_each_pair's_order": {"agree": 1, "disagree": 0}, "mean_difference": 0.08, "mean_absolute_difference_as_percent_of_the_mean_size": 3.8, "mean_absolute_difference_in_changes_between_members_as_percent_of_their_mean_size": 4.8}, "HISS against HSE06": {"on_each_member's_sign": {"agree": 2, "disagree": 0}, "on_each_pair's_order": {"agree": 1, "disagree": 0}, "mean_difference": 0.36, "mean_absolute_difference_as_percent_of_the_mean_size": 12.5, "mean_absolute_difference_in_changes_between_members_as_percent_of_their_mean_size": 7.4}, "r²SCAN against HSE06": {"on_each_member's_sign": {"agree": 2, "disagree": 0}, "on_each_pair's_order": {"agree": 1, "disagree": 0}, "mean_difference": -0.365, "mean_absolute_difference_as_percent_of_the_mean_size": 12.7, "mean_absolute_difference_in_changes_between_members_as_percent_of_their_mean_size": 8.5}}}, {"quantity": "the mean of the two charges' relaxation energies, in eV", "methods_and_checks": ["DFT, in supercells of 120 to 224 sites, with the screened hybrid HSE06, r²SCAN with 1/ε∞ of exact exchange (DD-r²SCAN), the middle-range hybrid HISS and plain r²SCAN. Each has its own band edges and its own curves, along the line between the two charges' minima. A small v is a vacancy. These missed their lab check: 20 in HSE06, mostly in GaN, were too large by 0.17 eV on average (53% of their mean), as an offset and not a factor, though changes within a host were good to 28%."], "members": [{"member": "O_Ge in germanium", "note": "Its own record has further notes. In O_Ge(-1), O has left its site. In O_Ge(-2), O has left its site."}, {"member": "O_C in diamond", "note": "Its own record has further notes.", "DD-r²SCAN": 0.17, "HISS": 0.22, "r²SCAN": 0.09}]}, {"quantity": "the classical barrier to capturing an electron, in eV, where the level is in the gap and the curves give one under 2.5", "methods_and_checks": ["DFT, in supercells of 120 to 224 sites, with the screened hybrid HSE06, r²SCAN with 1/ε∞ of exact exchange (DD-r²SCAN), the middle-range hybrid HISS and plain r²SCAN. Each has its own band edges and its own curves, along the line between the two charges' minima. A small v is a vacancy. These missed their lab check: half of 16 in HSE06 were 0.12 to 2.3 eV where the measured activation energy is under 0.09, so a high one doesn't show that the real capture is slow."], "members": [{"member": "O_Ge in germanium", "note": "Its own record has further notes. In O_Ge(-1), O has left its site. In O_Ge(-2), O has left its site.", "HSE06": 0.01, "DD-r²SCAN": 0.0, "HISS": 0.04, "r²SCAN": 0.02}, {"member": "O_C in diamond", "note": "Its own record has further notes.", "HSE06": 0.0, "DD-r²SCAN": 0.0, "HISS": 0.01}], "agreement": {"margin": 0.03, "all methods": {"on_each_member's_sign": {"agree": 0, "disagree": 0, "too_close_to_tell": 2}, "on_each_pair's_order": {"agree": 0, "disagree": 0, "too_close_to_tell": 1}}, "DD-r²SCAN against HSE06": {"on_each_member's_sign": {"agree": 0, "disagree": 0, "too_close_to_tell": 2}, "on_each_pair's_order": {"agree": 0, "disagree": 0, "too_close_to_tell": 1}, "mean_difference": -0.005, "mean_absolute_difference_as_percent_of_the_mean_size": null, "mean_absolute_difference_in_changes_between_members_as_percent_of_their_mean_size": null}, "HISS against HSE06": {"on_each_member's_sign": {"agree": 0, "disagree": 0, "too_close_to_tell": 2}, "on_each_pair's_order": {"agree": 0, "disagree": 0, "too_close_to_tell": 1}, "mean_difference": 0.02, "mean_absolute_difference_as_percent_of_the_mean_size": null, "mean_absolute_difference_in_changes_between_members_as_percent_of_their_mean_size": null}}}]}